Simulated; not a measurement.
{"formula": "WMo2Se6", "space_group": "P-6m2", "property": "electronic permittivity and Born charges", "method": {"name": "HSE06 perturbation theory, with the ions held, on the structure from r²SCAN+rVV10", "program": "dft", "known_error": "In our tests of HSE06 on 19 crystals without moments, the electronic permittivity was typically 2% from the measured one, and at worst 35% too low."}, "notes": ["The indices and the reflectance, at normal incidence, hold well below the gap and above the vibrations, and the polarisability is by Clausius and Mossotti's relation. A single permittivity is a mean over directions, and the single index and the reflectance follow from the mean electronic permittivity. The principal indices are listed lowest first, and the birefringence is their spread.", "Tensors have x along a and y in the plane of a and b, and a Born tensor is that of the atom at its site's listed position, with a row for each direction of the field. An element's sites are numbered in the structure's order.", "The structure's stability wasn't tested in HSE06.", "The values leave out spin–orbit coupling."], "caution": "Some of these results are doubtful; see the notes after them.", "values": {"electronic_permittivity": 11.5, "refractive_index": 3.4, "principal_refractive_indices": [2.34, 3.818, 3.818], "birefringence": 1.478, "reflectance_below_the_gap": 0.297, "electronic_polarisability_Å3_per_formula_unit": 35.6, "electronic_permittivity_tensor": [[14.6, 0, 0], [0, 14.6, 0], [0, 0, 5.48]], "born_charges_e": [{"site": "W", "mean": -1.0, "tensor": [[-1.23, 0, 0], [0, -1.23, 0], [0, 0, -0.55]]}, {"site": "Mo", "mean": -1.4, "tensor": [[-1.79, 0, 0], [0, -1.79, 0], [0, 0, -0.62]]}, {"site": "Se1", "mean": 0.71, "tensor": [[0.89, 0, 0], [0, 0.89, 0], [0, 0, 0.33]]}, {"site": "Se2", "mean": 0.7, "tensor": [[0.89, 0, 0], [0, 0.89, 0], [0, 0, 0.3]]}, {"site": "Se3", "mean": 0.5, "tensor": [[0.61, 0, 0], [0, 0.61, 0], [0, 0, 0.26]]}]}, "structure": {"cell": {"a": 3.303, "c": 20.28}, "sites": [["W", "1a", 0, 0, 0], ["Mo", "2h", "1/3", "2/3", 0.3235], ["Se", "2g", 0, 0, 0.2417], ["Se", "2g", 0, 0, 0.4052], ["Se", "2h", "1/3", "2/3", 0.0821]], "relaxed_in": "r²SCAN+rVV10", "starting_structure": "a calculated one from the Alexandria database"}, "ground_state": {"method": "r²SCAN+rVV10", "program": "dft", "energy_above_hull_meV_per_atom": 9, "magnetic_order": "none"}, "notes_on_the_results": {"notes": ["Those differ slightly, which adds to the error of any difference between the runs, and can by itself fail a check.", "The field's first k-mesh was too coarse, so HSE06's response is from a finer one.", "Where the gap without exact exchange is narrow or closed, as it is here, HSE06's electronic permittivity can be far off.", "The remaining notes are on the crystal's structure and ground state.", "In a separate calculation of its elastic constants at 0 K, a strain lowered the structure's energy, so it came out mechanically unstable. These values are for it undistorted.", "At its size, the gap in r²SCAN+rVV10 is typically 20 to 40% too narrow, by our tests, and can be under half the real one."]}, "run_times": {"this_property": ["HSE06 single point (9 atoms, 98 k-points): 34 s on 16 vCPUs (Intel Xeon).", "HSE06 DFPT permittivity and Born charges with their ground state (9 atoms, 98 k-points, 200-point k-mesh for the field's response in a reduced basis, 16-point k-mesh for the exact exchange in that response): 26 min on 32 vCPUs (Intel Xeon).", "HSE06 DFPT permittivity and Born charges with their ground state (9 atoms, 242 k-points, further k-points of its own for the field's response): 4.3 min on 32 vCPUs (Intel Xeon).", "Together these used 16 vCPU-hours."]}}